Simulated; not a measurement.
{"formula": "Mg5BiSb2", "space_group": "Immm", "property": "electric field gradients and quadrupole couplings", "method": {"name": "r²SCAN+rVV10", "program": "dft", "known_error": "In our tests on 74 crystals, 83 quadrupole couplings of various elements lay typically 10% from the measured ones, and within 25% four times in five, though small ones can be far off."}, "notes": ["The gradients are for atoms at rest. Vzz is the tensor's principal value of largest size. A coupling is the size of eQVzz/h, for the isotope's tabulated quadrupole moment Q (Stone, IAEA, INDC(NDS)-0833, 2021, and for Bi arXiv:2503.19488). A site's number counts its element's sites in the structure's order. The gradients are calculated with harder PAW data than usual, which can change the gradients at elements other than Bi by about a tenth.", "Spin–orbit coupling is left out, which can move the gradients at and beside Bi and Sb. In our tests it moved some heavy elements' by next to nothing, and Bi's in Bi₂Se₃ by over half."], "caution": "Some of these results are doubtful; see the notes after them.", "structure": {"cell": {"a": 4.236, "b": 6.875, "c": 13.81}, "sites": [["Mg", "2a", 0, 0, 0], ["Mg", "8l", 0, 0.2438, 0.3696], ["Bi", "2d", 0.5, 0, 0.5], ["Sb", "4i", 0, 0, 0.2001]], "relaxed_in": "r²SCAN+rVV10", "starting_structure": "a calculated one from the Alexandria database"}, "values": {"sites": {"Mg1": {"Vzz_1e21_V_per_m2": -1.77, "asymmetry": 0.82, "isotope": "25Mg", "quadrupole_coupling_size_MHz": 8.5, "highest_NQR_line_MHz": 2.31}, "Mg2": {"Vzz_1e21_V_per_m2": -0.11, "asymmetry": 0.07, "isotope": "25Mg", "quadrupole_coupling_size_MHz": 0.54, "highest_NQR_line_MHz": 0.162}, "Bi": {"Vzz_1e21_V_per_m2": -36.4, "asymmetry": 0.05, "Vzz_axis": "along c", "isotope": "209Bi", "quadrupole_coupling_size_MHz": 371, "highest_NQR_line_MHz": 61.9}, "Sb": {"Vzz_1e21_V_per_m2": 11.6, "asymmetry": 0.4, "isotope": "121Sb", "quadrupole_coupling_size_MHz": 152, "highest_NQR_line_MHz": 44.3}}}, "ground_state": {"method": "r²SCAN+rVV10", "program": "dft", "energy_above_hull_meV_per_atom": 104, "magnetic_order": "none"}, "notes_on_the_results": {"notes": ["By Löwdin's projections, Bi's p orbital along the axis of Vzz holds 1.61 electrons, and the two across it 1.48 each on average. These counts move charge from anions to cations, so they compare only between sites with like neighbours, and to about 0.03 electron. In our tests an imbalance of under 0.2 electron followed the gradient poorly.", "At Mg1, Mg2 and Sb, a coarser mesh of k-points may change the gradient by up to a quarter, or by 0.04 × 10²¹ V/m² where it is small.", "Where the asymmetry is near 1, Vzz's sign and axis say little."]}, "run_times": {"this_property": ["r²SCAN+rVV10 single point with electric field gradients, 2 runs (8 atoms, 800 eV cutoff): 22 s (1,024 k-points) and 33 s (2,000 k-points) on 16 vCPUs (AMD EPYC).", "r²SCAN+rVV10 single point (8 atoms, 432 k-points): 41 s on 4 vCPUs (Intel Xeon).", "Together these used 17 vCPU-minutes."]}}